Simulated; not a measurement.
{"film": "amorphous In–Ga–Zn oxide (In:Ga:Zn = 2:1:1)", "defect": "an oxygen vacancy", "method": "Plane-wave PAW DFT in VASP 6.6.1, with the potentials In_d, Ga_d_GW, Zn, O and H, at 450 eV, in a periodic amorphous cell of about 72 metal atoms, made self-consistent at the one k-point (¼, ¼, ¼). Each run begins with a rough one in PBEsol, which in a charged cell gives a BRMIX warning, as it starts from neutral atoms. Every run is a single point at a structure that r²SCAN relaxed in our DFT code, in a cell that a learned potential had quenched. A defect's structure is a minimum from a search about one site. It needn't be the lowest there, nor its charge the stable one. The cell has one defect for about 100 O, and a uniform background cancels any charge. Its O are matched to the perfect film's by the least movement, which also names any vacant site, and a distance from the defect is from the nearest of that site and its H. r²SCAN and LAK are meta-GGAs, and HSE06 is a screened hybrid. A shift is a core electron's binding energy, as XPS sees it, less its element's mean in the perfect cell. An initial-state shift has no hole, and is that of the depth of r²SCAN's 1s level, for the metals too. A shift with the hole comes from the cost in total energy of taking an electron from one atom's O 1s, In 3d, Ga 2p or Zn 2p shell and out of the cell, while the valence electrons relax, without spin, and the atoms and the other core electrons are held. That cost less the 1s level's depth is set against its mean over eight O, or two atoms of that metal, drawn at random from the perfect cell, and the difference is added to the initial-state shift. A defect's cell is aligned with the perfect one on the levels of the half of the atoms that lie furthest from the defect. The atoms described are any hydroxyl's O, the nearest metal to any H on metal and, where electrons are trapped, the nearby metal or pair of metals whose spheres gain most s electrons in r²SCAN. Beside an H, those must also match the metals that hold the electrons in our DFT code. If that leaves no O or no metal, the most changed one is added, which is that within 4 Å whose 1s level the defect moves most, up or down. In, Ga and Zn count as bonded to O within 2.65, 2.35 and 2.5 Å, and to H within 2.45, 2.2 and 2.25, and H to O within 1.3.", "film's_making": "The film is modelled by 8 cubic, periodic and stoichiometric cells of 171 atoms, with no surface and no hydrogen of their own. A learned potential cooled each from a melt, at 10 K/ps from 1,900 to 700 K, at no pressure. r²SCAN relaxed the cells to zero pressure, though a cube keeps a shear stress of about 1 GPa, and aged them: it put a vacancy (neutral, and +2) or a proton at each O, or a hydride beside each metal atom, relaxed, undid that and relaxed again, and kept any form that was over 0.04 eV lower with no O–O or metal–metal bond. A wider search can still find lower ones. A sputtered or ALD film isn't made so, and its structure may differ.", "known_errors": "An initial-state shift can have the wrong sign beside a defect: in our first 450 or so defects, r²SCAN's hole added 0.4 to 1.0 eV at a hydroxyl, and took 0.3 to 1.0 eV from a metal with trapped electrons, 0.2 ± 0.1 from a hydride's metal and 0.1 ± 0.2 from an O beside a vacancy. Beside a charged defect that was alone, with no free carriers, the shifts would be roughly 0.2 eV higher for each positive charge and lower for each negative one, which can be 100% of them, and that isn't added. The few drawn atoms leave the zero of the shifts with a hole unsure by about 0.04 eV, or 8% of a shift of 0.5 eV. In five defects' cells, a cutoff of 600 eV or four k-points moved r²SCAN's shifts by at most 0.01 eV, or 2% of their mean size. Between gases, such shifts were within about 5% of those of PySCF with all electrons, though each metal had only two or three gases. No larger cell was tried, and no second code has repeated a film.", "lab_check": "Against hydroxyls' measured O 1s shifts in eight crystalline hydroxides and oxyhydroxides, r²SCAN's were 14% (0.16 eV) off on average, mostly too small, which passes our bar of 25%. LAK's and HSE06's were 12% off. In amorphous InGaZnO₄, ZnGa₂O₄ and ZnAl₂O₄, seven separations of O 1s from a metal's line, less the same in that metal's own oxide, were 92% (0.23 eV) off in r²SCAN, which misses that bar, though the sources themselves scatter by 0.1 to 0.3 eV. The shifts of metal–metal bonds in GaSe and InSe had the right sign and were 33% too small, but are too few for a test. No shift at a vacancy or a hydride was checked.", "series": "XPS shifts: oxygen vacancies in amorphous In–Ga–Zn oxide (In:Ga:Zn = 2:1:1)", "cell": {"name": "cell 3, site 146", "atoms_with_no_defect": "In36 Ga18 Zn18 O99", "side_Å": 13.0, "film's_density_g/cm³": 6.1}, "charge": "0", "metals_about_the_vacant_site_in_the_perfect_film": "InGaZn", "atoms_within_4_Å_of_the_defect_or_described_below,_by_their_numbers_in_this_cell,_xyz_in_Å": "the vacant site: 0.00 0.00 0.00; Zn 64: 1.53 0.14 0.20; Ga 46: -0.40 -0.62 1.50; In 4: -0.49 1.99 -0.30; O 102: -1.21 -2.25 -0.05; O 161: -2.44 1.48 -0.09; Ga 44: -0.92 -2.04 -1.86; O 90: 2.55 -1.28 -0.66; O 136: -0.49 1.60 -2.44; O 128: 0.83 -2.12 1.95; O 159: -2.15 -0.88 2.01; O 112: -0.02 2.57 1.76; O 83: 0.34 -1.27 -2.98; O 141: 0.15 0.16 3.27; O 147: 1.42 2.96 -0.70; O 135: 3.18 1.02 0.65; Zn 70: 2.05 -2.79 0.43; O 76: -2.43 -1.10 -2.48; O 84: 2.59 1.06 -2.35; Zn 62: -3.41 0.46 -1.44; Ga 42: 1.18 1.89 -3.15; Zn 56: -0.41 -3.65 1.21; In 9: 2.48 -1.10 -2.81; Zn 66: -1.65 0.50 -3.57; In 18: -3.42 -1.91 0.61", "atoms": [{"line": "O 1s of atom 159", "is": "the most changed O within 4 Å", "neighbours_(and_how_many_O_each_metal_has)": "Ga at 1.84 Å (3 O), In at 2.13 Å (6 O), In at 2.15 Å (6 O)", "from_the_defect_Å": 3.07, "in_the_perfect_film": "Ga at 1.87 Å (5 O), In at 2.21 Å (6 O), In at 2.24 Å (6 O), Zn at 2.26 Å (4 O)", "moved_from_there_Å": 0.46, "initial-state_shift_in_r²SCAN_eV": -0.26, "of_which_the_change_from_the_perfect_film_eV": -0.47, "shift_with_the_hole_eV": {"r²SCAN": -0.25, "LAK": -0.26, "HSE06": -0.28}}, {"line": "Zn 2p of atom 64", "is": "a metal with a share of the trapped electrons", "neighbours": "O at 1.92 and 1.95 Å; nearest metal Ga at 2.45 Å", "from_the_defect_Å": 1.55, "in_the_perfect_film": "O at 1.86, 1.91, 1.98 and 2.11 Å; nearest metal Zn at 2.72 Å", "moved_from_there_Å": 0.61, "s_electrons_gained_in_r²SCAN": 0.1, "initial-state_shift_in_r²SCAN_eV": 1.24, "of_which_the_change_from_the_perfect_film_eV": 1.18, "shift_with_the_hole_eV": {"r²SCAN": 0.5, "LAK": 0.48, "HSE06": 0.48}}, {"line": "Ga 2p of atom 46", "is": "a metal with a share of the trapped electrons", "neighbours": "O at 1.84, 1.98 and 2.01 Å; nearest metal Zn at 2.45 Å", "from_the_defect_Å": 1.68, "in_the_perfect_film": "O at 1.84, 1.87, 1.92, 1.99 and 2.21 Å; nearest metal Zn at 2.94 Å", "moved_from_there_Å": 0.3, "s_electrons_gained_in_r²SCAN": 0.09, "initial-state_shift_in_r²SCAN_eV": 0.38, "of_which_the_change_from_the_perfect_film_eV": 0.22, "shift_with_the_hole_eV": {"r²SCAN": -0.19, "LAK": -0.19, "HSE06": -0.21}}], "other_atoms_within_4_Å": {"columns": "the atom (and its neighbours), its distance from the defect in Å, its initial-state shift in r²SCAN, and the change in that from the perfect film, in eV", "rows": ["In 4 (5 O, was 6 O) 2.07 -0.19 0.49", "O 102 (InGaZn, was InGa2Zn) 2.56 0.12 -0.06", "O 161 (InGaZn) 2.86 -0.40 0.13", "Ga 44 (4 O) 2.91 0.25 -0.16", "O 90 (InZn3) 2.93 0.03 0.01", "O 136 (InGaZn) 2.96 -0.17 0.04", "O 128 (InGaZn2) 3.00 0.31 0.01", "O 112 (In4) 3.12 -0.46 -0.06", "O 83 (In2Ga, was In2Ga2) 3.26 -0.25 -0.14", "O 141 (In3Ga) 3.28 0.22 -0.01", "O 147 (In4) 3.35 0.03 0.01", "O 135 (InGaZn2) 3.40 -0.32 0.02", "Zn 70 (4 O) 3.49 0.05 -0.03", "O 76 (GaZn3) 3.64 0.43 -0.07", "O 84 (In2Ga, was In2GaZn) 3.66 -0.03 -0.32", "Zn 62 (4 O) 3.73 -0.16 0.01", "Ga 42 (4 O) 3.86 0.11 -0.11", "Zn 56 (4 O, was 5 O) 3.87 0.10 0.08", "In 9 (6 O) 3.91 -0.74 -0.14", "Zn 66 (4 O) 3.96 0.09 -0.01", "In 18 (6 O) 3.97 0.07 -0.13"]}, "initial-state_shifts_in_r²SCAN_of_the_cell's_98_O": {"mean_change_from_the_perfect_film_of_the_13_within_4_Å_eV": -0.07, "greatest_eV": {"here": 0.94, "at_the_same_sites_in_the_perfect_film": 0.96}, "number_over_+0.8_eV": {"here": 1, "at_the_same_sites_in_the_perfect_film": 1}}, "mean_seconds_for_one_hole_on_16_vCPUs,_with_the_last_two_starting_from_r²SCAN's_orbitals": {"the start in PBEsol": 298, "r²SCAN": 477, "LAK": 572, "HSE06": 2817}, "run_times": ["r²SCAN ground state, with core levels and field gradients, in VASP, 2 runs (170 to 171 atoms): 620 to 623 s each on 16 vCPUs (AMD EPYC, Intel Xeon).", "single points with a core hole in r²SCAN, then LAK, then HSE06, in VASP, 3 runs (170 atoms): 3,685 to 4,458 s each on 16 vCPUs (AMD EPYC, Intel Xeon).", "LAK ground state, with core levels and field gradients, in VASP (170 atoms): 851 s on 16 vCPUs (AMD EPYC).", "HSE06 ground state, with core levels and field gradients, in VASP (170 atoms): 3,632 s on 16 vCPUs (Intel Xeon)."]}